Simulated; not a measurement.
{"formula": "SrCeI4", "space_group": "C2/c", "property": "a calculation that gave no result", "of": {"calculation": "magnetocrystalline anisotropy", "settings": {"functional": "r2SCAN", "self-consistent": false}}, "method": {"name": "magnetocrystalline anisotropy, for the crystal as relaxed in r²SCAN+U (U = 1 eV on Ce)", "program": "dft"}, "notes": ["The remaining notes are on the crystal's structure and ground state.", "r²SCAN+U can choose the wrong magnetic order, or give one to a crystal that really has none."], "caution": "The crystal's structure or ground state is in some doubt; see the notes after the results.", "structure": {"cell": {"a": 10.352, "b": 15.007, "c": 7.533, "beta": 124.67}, "sites": [["Sr", "4e", 0, 0.1356, 0.25], ["Ce", "4e", 0, 0.5012, 0.25], ["I", "8f", 0.1233, 0.3223, 0.5884], ["I", "8f", 0.1943, 0.0614, 0.7611]], "relaxed_in": "r²SCAN+U (U = 1 eV on Ce)", "starting_structure": "a measured one from the Crystallography Open Database"}, "ground_state": {"method": "r²SCAN+U", "program": "dft", "energy_above_hull_meV_per_atom": 0, "magnetic_order": "antiferromagnetic", "kind_of_order_is_decided_in_this_method": false}, "notes_on_the_results": {"notes": ["The anisotropy is not settled, since the spins' response to spin–orbit coupling could not be solved.", "The remaining notes are on the crystal's structure and ground state.", "The magnetic order is undecided, since the lowest states are too close to rank with confidence.", "An order of the f orbitals shifts atoms by up to 0.01 Å, which is averaged out in the structure that is given.", "The crystal comes out as a metal with its U, which suits insulators: a U favours moments, and an order of charges or orbitals that would open a gap can be missed."]}, "run_times": {"this_calculation": ["r²SCAN single point with force-theorem magnetic anisotropy, stopped by an error (24 atoms, 48 k-points, spin-polarised): 51 min on 16 vCPUs (AMD EPYC)."]}}